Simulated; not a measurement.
{"formula": "BaYAgTe3", "space_group": "P2_1/m", "property": "infrared spectrum", "method": {"name": "r²SCAN+rVV10, from the harmonic vibrations at Γ and the Born charges, with the response to a field in r²SCAN", "program": "dft", "known_error": "In our tests of r²SCAN on 200 measured infrared and Raman lines of 41 crystals, half of the frequencies were within 1.6% and nine in ten within 7%, soft ones worst, but no intensity was compared with a measurement."}, "notes": ["By symmetry, the optical modes are 12Ag + 6Bg, seen in Raman spectra alone; and 5Au + 10Bu, seen in infrared spectra alone.", "Only a few kinds of bond are examined in naming a mode's motion, so it may also stretch others.", "The lines are at their harmonic, transverse frequencies. Stability away from Γ wasn't calculated. Intensities are areas, averaged over directions and for a mole of the formula as it's written. A relative one has the largest as 100, and is null where symmetry forbids the line. Brackets give the direction of the field that is absorbed. Only the main shares of the kinetic energy are given.", "The values leave out spin–orbit coupling.", "The remaining notes are on the crystal's structure and ground state.", "r²SCAN+rVV10 puts Cu's and Ag's filled d levels too high, so such a compound's gap is typically 0.6 to 1.1 eV too narrow, and can close.", "With spin–orbit coupling a gap in r²SCAN+rVV10 is usually too narrow, so it needn't be nearer the real one than the gap without."], "structure": {"cell": {"a": 9.16, "b": 4.489, "c": 10.048, "beta": 105.24}, "sites": [["Ag", "2e", 0.0786, 0.25, 0.0837], ["Ba", "2e", 0.1991, 0.25, 0.7506], ["Y", "2e", 0.6776, 0.25, 0.6593], ["Te", "2e", 0.1018, 0.25, 0.3715], ["Te", "2e", 0.5543, 0.25, 0.3409], ["Te", "2e", 0.7506, 0.25, 0.9733]], "relaxed_in": "r²SCAN+rVV10", "starting_structure": "a calculated one from the Alexandria database"}, "values": {"infrared_active_lines": 15, "strongest_line_cm-1": 133, "its_intensity_km_per_mol": 381, "total_intensity_km_per_mol": 1097, "highest_polar_longitudinal_frequency_cm-1": 190, "lines": [{"frequency_cm-1": 32, "symmetry": "Bu (⊥ b)", "relative_intensity": 1, "raman_active": false, "kinetic_energy": "Te 47%, Ag 33%, Ba 15%"}, {"frequency_cm-1": 38, "symmetry": "Ag", "relative_intensity": null, "raman_active": true, "kinetic_energy": "Te 42%, Ba 39%, Y 17%"}, {"frequency_cm-1": 43, "symmetry": "Au (∥ b)", "relative_intensity": 0, "raman_active": false, "kinetic_energy": "Ag 53%, Te 36%"}, {"frequency_cm-1": 46, "symmetry": "Bg", "relative_intensity": null, "raman_active": true, "kinetic_energy": "Te 47%, Ba 34%"}, {"frequency_cm-1": 48, "symmetry": "Ag", "relative_intensity": null, "raman_active": true, "kinetic_energy": "Te 40%, Ba 31%, Ag 20%"}, {"frequency_cm-1": 60, "symmetry": "Bg", "relative_intensity": null, "raman_active": true, "kinetic_energy": "Te 60%, Ag 27%"}, {"frequency_cm-1": 62, "symmetry": "Bu (⊥ b)", "relative_intensity": 0, "raman_active": false, "kinetic_energy": "Ag 49%, Te 40%"}, {"frequency_cm-1": 71, "symmetry": "Ag", "relative_intensity": null, "raman_active": true, "kinetic_energy": "Te 41%, Ag 36%, Ba 16%"}, {"frequency_cm-1": 78, "symmetry": "Bu (⊥ b)", "relative_intensity": 9, "raman_active": false, "kinetic_energy": "Ba 62%, Te 26%"}, {"frequency_cm-1": 81, "symmetry": "Ag", "relative_intensity": null, "raman_active": true, "kinetic_energy": "Ag 85%", "motion": "stretches Ag–Te"}, {"frequency_cm-1": 83, "symmetry": "Au (∥ b)", "relative_intensity": 0, "raman_active": false, "kinetic_energy": "Ba 59%"}, {"frequency_cm-1": 85, "symmetry": "Ag", "relative_intensity": null, "raman_active": true, "kinetic_energy": "Te 51%, Ba 35%"}, {"frequency_cm-1": 86, "symmetry": "Bg", "relative_intensity": null, "raman_active": true, "kinetic_energy": "Ba 57%, Ag 16%"}, {"frequency_cm-1": 98, "symmetry": "Au (∥ b)", "relative_intensity": 14, "raman_active": false, "kinetic_energy": "Te 66%, Ag 18%", "motion": "stretches Ag–Te"}, {"frequency_cm-1": 98, "symmetry": "Bu (⊥ b)", "relative_intensity": 35, "raman_active": false, "kinetic_energy": "Ba 62%, Te 30%"}, {"frequency_cm-1": 100, "symmetry": "Au (∥ b)", "relative_intensity": 0, "raman_active": false, "kinetic_energy": "Te 95%"}, {"frequency_cm-1": 102, "symmetry": "Ag", "relative_intensity": null, "raman_active": true, "kinetic_energy": "Te 52%, Ba 43%"}, {"frequency_cm-1": 102, "symmetry": "Bg", "relative_intensity": null, "raman_active": true, "kinetic_energy": "Te 94%"}, {"frequency_cm-1": 108, "symmetry": "Bu (⊥ b)", "relative_intensity": 27, "raman_active": false, "kinetic_energy": "Te 67%, Ag 25%", "motion": "stretches Ag–Te"}, {"frequency_cm-1": 109, "symmetry": "Ag", "relative_intensity": null, "raman_active": true, "kinetic_energy": "Te 88%", "motion": "stretches Ag–Te"}, {"frequency_cm-1": 113, "symmetry": "Ag", "relative_intensity": null, "raman_active": true, "kinetic_energy": "Te 71%, Ba 23%"}, {"frequency_cm-1": 114, "symmetry": "Bu (⊥ b)", "relative_intensity": 4, "raman_active": false, "kinetic_energy": "Te 64%, Ag 24%", "motion": "stretches Ag–Te"}, {"frequency_cm-1": 119, "symmetry": "Bu (⊥ b)", "relative_intensity": 5, "raman_active": false, "kinetic_energy": "Te 82%"}, {"frequency_cm-1": 119, "symmetry": "Ag", "relative_intensity": null, "raman_active": true, "kinetic_energy": "Te 66%, Ag 26%", "motion": "stretches Ag–Te"}, {"frequency_cm-1": 120, "symmetry": "Bg", "relative_intensity": null, "raman_active": true, "kinetic_energy": "Ag 50%, Te 44%", "motion": "stretches Ag–Te"}, {"frequency_cm-1": 129, "symmetry": "Bu (⊥ b)", "relative_intensity": 4, "raman_active": false, "kinetic_energy": "Te 83%"}, {"frequency_cm-1": 129, "symmetry": "Ag", "relative_intensity": null, "raman_active": true, "kinetic_energy": "Te 86%"}, {"frequency_cm-1": 133, "symmetry": "Au (∥ b)", "relative_intensity": 100, "raman_active": false, "kinetic_energy": "Y 62%, Te 35%"}, {"frequency_cm-1": 134, "symmetry": "Bg", "relative_intensity": null, "raman_active": true, "kinetic_energy": "Y 56%, Te 41%"}, {"frequency_cm-1": 147, "symmetry": "Bu (⊥ b)", "relative_intensity": 59, "raman_active": false, "kinetic_energy": "Y 63%, Te 34%"}, {"frequency_cm-1": 157, "symmetry": "Ag", "relative_intensity": null, "raman_active": true, "kinetic_energy": "Y 66%, Te 32%"}, {"frequency_cm-1": 168, "symmetry": "Ag", "relative_intensity": null, "raman_active": true, "kinetic_energy": "Y 80%, Te 18%"}, {"frequency_cm-1": 176, "symmetry": "Bu (⊥ b)", "relative_intensity": 29, "raman_active": false, "kinetic_energy": "Y 77%, Te 20%"}]}, "ground_state": {"method": "r²SCAN+rVV10", "program": "dft", "energy_above_hull_meV_per_atom": 8, "magnetic_order": "none"}, "notes_on_the_results": {"notes": ["The Born charges, as means over directions and each element's atoms, are 0.73 for Ag, 2.93 for Ba, 3.64 for Y and −2.44 for Te. A line's dipole needn't follow from the mean Born charges, since their principal values run from 2.46 to 3.59 for Ba, from 2.29 to 4.36 for Y and from −3.17 to −1.52 for Te.", "The remaining notes are on the crystal's structure and ground state.", "The crystal lies 8 meV per atom above another structure of this formula, a measured one (COD 1509226) in space group Cmcm."]}, "run_times": {"this_property": ["r²SCAN+rVV10 finite-difference Γ-point phonons with their ground state (12 atoms, 60 k-points): 4.0 min on 16 vCPUs (Intel Xeon).", "r²SCAN DFPT permittivity and Born charges with their ground state (12 atoms, 60 k-points, 240-point k-mesh for the density and further k-points of its own for the field's response): 3.3 min on 16 vCPUs (Intel Xeon).", "Together these used 1.9 vCPU-hours."]}}